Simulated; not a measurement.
{"formula": "FeV(PO4)2", "space_group": "P1", "property": "relaxed structure and formation energy", "method": {"name": "r²SCAN+U (U = 2.5 eV on Fe and 1 eV on V)", "program": "dft", "known_error": "On oxides and halides with a U in our tests, it missed measured formation enthalpies by 0.03 eV per atom and volumes by 1% on average. Its competing phases and elements may have used any of our builds. Put on one zero, their energies agreed within 0.13 meV per atom in nine of ten, but about one magnetic run in fifty ended in another state."}, "notes": ["A learned potential took the relaxation's first steps, and DFT finished it. No distortion of lower symmetry was looked for, except any that an order of spins or orbitals brings, so the crystal may be unstable against one.", "The hull is built from a list of measured and predicted phases of these elements, in the same method. Most of those were relaxed by a learned potential and then loosely by DFT, which in a few left the potential's cell as it was.", "The energies of the metals with a U, and of O₂, F₂ and Cl₂, each have a shift that is fitted to measured formation enthalpies.", "A label such as Fe1 counts that element's sites, in the structure's order.", "The formation energy is relative to Fe's fitted energy, V's fitted energy, black P (measured enthalpies usually start from red P or else from white P, which lies higher) and O₂'s fitted energy.", "In our tests on oxides, the gap in r²SCAN with a U missed measured ones by 0.5 eV on average, and was about as often too wide as too narrow.", "r²SCAN+U can choose the wrong magnetic order, or give one to a crystal that really has none.", "With a U, an order of the d orbitals can distort a crystal far more than it really does."], "caution": "Some of these results are doubtful; see the notes after them.", "values": {"formation_energy_eV_per_atom": -2.344, "energy_above_hull_meV_per_atom": 41, "band_gap_eV": 0.57, "gap_is_direct": false, "least_direct_gap_eV": 0.6, "density_g_per_cm3": 3.46, "volume_Å3_per_atom": 11.86, "magnetic_order": "ferrimagnetic", "kind_of_order_is_decided_in_this_method": false, "net_moment_μB_per_formula_unit": 1.0, "dimensions_of_bonding": 3, "is_polar": true, "nearest_neighbours_Å": {"P–O": 1.5, "Fe–O": 1.9, "V–O": 1.92}, "neighbours": {"Fe1, Fe2 and Fe3": "6 O at 1.90 to 2.15 Å [FeO₆ octahedron, uneven bonds, angles 74 to 104°]", "V1 and V3": "6 O at 2.03 to 2.12 Å [VO₆ octahedron, angles 75 to 104°]", "V2": "6 O at 1.92 to 2.08 Å [VO₆ octahedron, angles 77 to 99°]", "P1, P2, P3, P4, P5 and P6": "4 O at 1.50 to 1.57 Å", "O1, O4, O5, O8, O9, O13, O17, O20 and O24": "1 P at 1.51 Å and 1 Fe at 1.90 to 1.91 Å (P–O–Fe 147 to 151°)", "O2, O3, O6, O7, O10, O11, O14, O18 and O22": "1 P at 1.55 to 1.57 Å, 1 V at 2.03 to 2.10 Å and 1 Fe at 2.06 to 2.15 Å", "O12, O16 and O21": "1 P at 1.50 to 1.51 Å and 1 V at 1.92 to 1.96 Å (P–O–V 152 to 154°)", "O15, O19 and O23": "1 P at 1.56 to 1.57 Å and 2 V at 2.03 to 2.12 Å"}, "shortest_distances_of_other_pairs_Å": {"V–V": 2.87, "Fe–V": 2.93}, "lowest_mixture_of_other_formulas": [{"formula": "VPO4", "space_group": "Cmcm", "share_of_atoms": 0.5, "formation_energy_eV_per_atom": -2.574, "structure_is_from": "the Materials Project"}, {"formula": "FePO4", "space_group": "P-1", "share_of_atoms": 0.5, "formation_energy_eV_per_atom": -2.197, "structure_is_from": "the Materials Project"}], "energy_above_that_mixture_meV_per_atom": 41}, "structure": {"cell": {"a": 8.284, "b": 8.341, "c": 8.39, "alpha": 61.6, "beta": 61.85, "gamma": 62.15}, "sites": [["Fe", "1a", 0, 0, 0], ["Fe", "1a", 0.2112, 0.2074, 0.2045], ["Fe", "1a", 0.5014, 0.4997, 0.5003], ["V", "1a", 0.3551, 0.3528, 0.3527], ["V", "1a", 0.7121, 0.7125, 0.7107], ["V", "1a", 0.856, 0.8554, 0.852], ["P", "1a", 0.1066, 0.8032, 0.3981], ["P", "1a", 0.3066, 0.6035, 0.8985], ["P", "1a", 0.4039, 0.1057, 0.8053], ["P", "1a", 0.606, 0.9021, 0.306], ["P", "1a", 0.8073, 0.3998, 0.1029], ["P", "1a", 0.9028, 0.3072, 0.6022], ["O", "1a", 0.032, 0.8451, 0.2447], ["O", "1a", 0.102, 0.758, 0.9129], ["O", "1a", 0.1082, 0.2928, 0.448], ["O", "1a", 0.1802, 0.9597, 0.3537], ["O", "1a", 0.2496, 0.0279, 0.8511], ["O", "1a", 0.2604, 0.6004, 0.4138], ["O", "1a", 0.2933, 0.4495, 0.1], ["O", "1a", 0.3474, 0.5317, 0.7443], ["O", "1a", 0.3628, 0.178, 0.959], ["O", "1a", 0.4179, 0.2588, 0.6036], ["O", "1a", 0.4515, 0.1057, 0.29], ["O", "1a", 0.4618, 0.6806, 0.8532], ["O", "1a", 0.5311, 0.747, 0.3485], ["O", "1a", 0.6033, 0.4131, 0.2567], ["O", "1a", 0.6093, 0.9518, 0.7912], ["O", "1a", 0.6766, 0.8603, 0.4622], ["O", "1a", 0.7499, 0.3467, 0.5266], ["O", "1a", 0.76, 0.9174, 0.1035], ["O", "1a", 0.793, 0.6038, 0.9477], ["O", "1a", 0.851, 0.2466, 0.0281], ["O", "1a", 0.8578, 0.4614, 0.6749], ["O", "1a", 0.9171, 0.103, 0.7568], ["O", "1a", 0.9518, 0.7892, 0.6004], ["O", "1a", 0.9623, 0.3586, 0.176]], "relaxed_in": "r²SCAN+U (U = 2.5 eV on Fe and 1 eV on V)", "before_relaxation": {"source": "a calculated one from the Alexandria database", "space_group": "R3", "cell": {"a": 8.627, "c": 20.739}, "sites": [["Fe", "3a", 0, 0, 0], ["Fe", "3a", 0, 0, 0.2091], ["Fe", "3a", 0, 0, 0.5024], ["V", "3a", 0, 0, 0.3565], ["V", "3a", 0, 0, 0.7118], ["V", "3a", 0, 0, 0.8559], ["P", "9b", 0.0004, 0.7051, 0.1041], ["P", "9b", 0.0397, 0.3709, 0.2732], ["O", "9b", 0.0025, 0.8022, 0.166], ["O", "9b", 0.0077, 0.1961, 0.6677], ["O", "9b", 0.0106, 0.8328, 0.7777], ["O", "9b", 0.0212, 0.1823, 0.2843], ["O", "9b", 0.1401, 0.6747, 0.7102], ["O", "9b", 0.1446, 0.4622, 0.2125], ["O", "9b", 0.1634, 0.4828, 0.5984], ["O", "9b", 0.1692, 0.6824, 0.0958]]}}, "notes_on_the_results": {"notes": ["The crystal's relaxation began in space group R3 with 36 atoms in the primitive cell, and didn't keep that symmetry.", "Through its 6 O, each Fe shares a face with 1 V, and corners with 6 P. Through its 6 O, V1 shares faces with 2 Fe, and corners with 6 P. Through its 6 O, V2 shares a face with 1 V, and corners with 6 P. Through its 6 O, V3 shares faces with 1 Fe and 1 V, and corners with 6 P. Through its 4 O, each P shares corners with 3 Fe and 3 V.", "Another structure of this formula, one from the Materials Project in space group P1 too but with its atoms arranged differently, lies 22 meV per atom below the crystal. That structure has a formation energy of −2.366 eV per atom and 12.0 Å³ per atom, and is listed with 36 atoms in its primitive cell. On its own mesh of k-points, that structure's gap is 0.4 eV in r²SCAN+U (a full calculation may find another magnetic order, and a gap that differs by about 1 eV).", "The FePO₄ in the mixture lies 17 meV per atom below a measured form, which is in space group P3_121 (COD 1518115).", "The magnetic order is undecided, since the lowest states are too close to rank with confidence.", "Occupations of the d shells' natural orbitals, out of 1 for each spin, with U = 2.5 eV on Fe and 1 eV on V: Fe1, majority 1.00, 0.99 × 4 and minority 0.22, 0.21, 0.11 × 2, 0.08; Fe2, majority 1.00, 0.99 × 4 and minority 0.22, 0.21, 0.11 × 2, 0.08; Fe3, majority 1.00, 0.99 × 4 and minority 0.22, 0.21, 0.12, 0.11, 0.09; V1, majority 0.99, 0.98, 0.23, 0.20, 0.14 and minority 0.19, 0.18, 0.09, 0.06, 0.05. Other sites are left out.", "The electrons with a U may settle in several states, and this is the lowest that a search found in this cell. The orbitals with a U have less symmetry than the starting structure, and the atoms were free to follow.", "The band gap runs from the top of the valence bands at the zone-boundary point k = (0.5, 0, 0.5) in the minority spin to the bottom of the conduction bands at Γ in the other. The least direct gap within one spin lies at the zone-boundary point k = (0.5, 0, 0.5). Here k is in the reciprocal axes of the conventional cell."]}, "run_times": {"relaxation_and_ground_state": ["The learned potential PET-OMat, first guess at the structure, which DFT may not use (36 atoms): 10 s on 4 vCPUs (Intel Xeon).", "r²SCAN+U single point (36 atoms, 3×3×3 k-mesh, spin-polarised): 88 s on 16 vCPUs (Intel Xeon).", "r²SCAN+U search for the lowest filling of the orbitals, 3 runs (36 atoms, spin-polarised, light settings): from 2.1 min (8 k-points) to 29 min (9 k-points) on 4 vCPUs, summing to 40 min.", "r²SCAN+U single point, 64 runs: from 29 s (36 atoms, 48 k-points, spin-polarised, light settings) to 11 min (36 atoms, 192 k-points, spin-polarised) on 16 vCPUs, summing to 96 min.", "r²SCAN+U relaxation, 13 runs: from 80 s (36 atoms, 48 k-points, 13 steps) to 12 min (36 atoms, 48 k-points, spin-polarised, 11 steps) on 16 vCPUs, summing to 83 min.", "r²SCAN+U single point with band energies, 2 runs (36 atoms, 144 k-points, spin-polarised): 3.2 min (bands at 230 k-points) and 4.1 min (bands at 61 k-points) on 16 vCPUs.", "Together these used 53 vCPU-hours."]}}